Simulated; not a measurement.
{"formula": "La4InBi", "space_group": "C2/c", "property": "magnetic moments under pressure", "method": {"name": "r²SCAN, from cells of slightly less and more volume with the shape and atoms relaxed, at 0 K", "program": "dft", "known_error": "In our tests of r²SCAN on three strongly magnetic metals, the net moment's fall with pressure was within 12% of the measured one in two of them, but three times too small in YFe₂, and in 29 crystals whose d ln m/d ln V was 1 or more, another meta-GGA found no magnetic order in half, and typically differed by a factor of two in the rest."}, "notes": ["The values leave out spin–orbit coupling."], "caution": "The crystal's structure or ground state is in some doubt; see the notes after the results.", "structure": {"cell": {"a": 9.208, "b": 14.877, "c": 6.483, "beta": 112.66}, "sites": [["La", "8f", 0.1047, 0.1882, 0.0607], ["La", "8f", 0.1846, 0.4131, 0.341], ["In", "4e", 0, 0.9995, 0.25], ["Bi", "4e", 0, 0.6175, 0.25]], "relaxed_in": "r²SCAN", "starting_structure": "a calculated one from the Alexandria database"}, "values": {"log_moment_slope_with_log_volume": 4.31, "hydrostatic_bulk_modulus_GPa": 37.4}, "ground_state": {"method": "r²SCAN", "program": "dft", "energy_above_hull_meV_per_atom": 83, "magnetic_order": "ferromagnetic", "kind_of_order_is_decided_in_this_method": false}, "notes_on_the_results": {"notes": ["With 2% less and more volume (steps of 0.02 in ln V), and the shape and atoms relaxed, in the same magnetic order, the pressure changes by +0.77 and −0.72 GPa, which is a bulk modulus of 37.4 GPa. Each 1% of volume changes a by 0.30%, b by 0.27% and c by 0.41%, and the angles too.", "The integral of the spin density's size, which is 0.26 μB per atom, changes by −9.16% when squeezed and by +8.10% when stretched, so d ln m/d ln V is 4.31. The net moment changes by −0.089 and +0.065 μB per formula unit.", "The remaining notes are on the crystal's structure and ground state.", "The magnetic order is undecided, since a rougher run with opposed spins, which are slight within the atomic spheres, ended near or below parallel spins and wasn't followed up. DFT often gives a metal weak moments that the real one lacks, so this one's may not be real."]}, "run_times": {"this_property": ["r²SCAN relaxation in a fixed cell, 9 runs (12 atoms, 216 k-points, spin-polarised): from 2.7 min (1 step) to 10 min (5 steps) on 16 vCPUs (Intel Xeon), summing to 56 min."]}}